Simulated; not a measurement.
{"formula": "Ti2TaFe3", "space_group": "P4/mmm", "property": "magnetic moments under pressure", "method": {"name": "r²SCAN, from cells of slightly less and more volume with the shape and atoms relaxed, at 0 K", "program": "dft", "known_error": "In our tests of r²SCAN on three strongly magnetic metals, the net moment's fall with pressure was within 12% of the measured one in two of them, but three times too small in YFe₂, and in 29 crystals whose d ln m/d ln V was 1 or more, another meta-GGA found no magnetic order in half, and typically differed by a factor of two in the rest."}, "notes": ["The values leave out spin–orbit coupling.", "The remaining notes are on the crystal's structure and ground state.", "r²SCAN puts the magnetic metals Cr, Fe and Co too low in energy beside many of their compounds, so one that has been made can seem unstable, most of all where that element is among its competing phases.", "r²SCAN can give a metal moments that are too large, or that the real one lacks, and can choose the wrong order."], "caution": "The crystal's structure or ground state is in some doubt; see the notes after the results.", "structure": {"cell": {"a": 3.02, "c": 8.897}, "sites": [["Ti", "2g", 0, 0, 0.3373], ["Ta", "1a", 0, 0, 0], ["Fe", "1d", 0.5, 0.5, 0.5], ["Fe", "2h", 0.5, 0.5, 0.1673]], "relaxed_in": "r²SCAN", "starting_structure": "a calculated one from the Alexandria database"}, "values": {"log_moment_slope_with_log_volume": 4.06, "hydrostatic_bulk_modulus_GPa": 161}, "ground_state": {"method": "r²SCAN", "program": "dft", "energy_above_hull_meV_per_atom": 31, "magnetic_order": "antiferromagnetic", "kind_of_order_is_decided_in_this_method": false}, "notes_on_the_results": {"notes": ["With 2% less and more volume (steps of 0.02 in ln V), and the shape and atoms relaxed, in the same magnetic order, the pressure changes by +3.38 and −3.07 GPa, which is a bulk modulus of 161 GPa. Each 1% of volume changes a by 0.34% and c by 0.33%.", "The integral of the spin density's size, which is 1.04 μB per atom, changes by −8.18% when squeezed and by +8.04% when stretched, so d ln m/d ln V is 4.06.", "The remaining notes are on the crystal's structure and ground state.", "The magnetic order is undecided, since the lowest states are too close to rank with confidence."]}, "run_times": {"this_property": ["r²SCAN relaxation in a fixed cell, 7 runs (12 atoms, 512 k-points, spin-polarised): from 18 s (1 step) to 87 s (4 steps) on 16 vCPUs, summing to 4.7 min."]}}